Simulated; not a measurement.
{"formula": "RbBiCr4O14", "space_group": "P2_1/c", "property": "point defect", "of": {"defect": "Pb on Bi's site"}, "method": {"name": "r²SCAN supercell at one k-point, searched from several starting structures in PBEsol, relaxed in VASP, given its energies by single points in our DFT code, corrected for its size, and set against HSE06's band edges", "program": "VASP 6.6.1 for the supercells' structures, with our DFT code for their energies, our DFT code for the band edges and the permittivity, and pydefect 0.10.1 for the correction", "known_error": "Twenty-four acceptors' levels were 0.26 eV from measured ones on average, and mostly too deep; formation energies were 0.5 eV off for Schottky and Frenkel pairs, nearly all in halides, and a like calculation of neutral oxygen vacancies was 0.8 eV off. All those tests but the oxygen vacancies' had VASP's energies for the supercells, and not our DFT code's. The cells weren't relaxed again in our DFT code, which would usually change the energies only slightly. A capture's relaxation and emission peak are more sensitive to that."}, "notes": ["Charges from +1 to −1 were calculated, in a supercell of 160 atoms whose images lie 12.0 Å apart. There, at one mean-value k-point, away from Γ, VASP relaxed nine defect structures with PBEsol, and then, with r²SCAN, the best at each charge that the defect held. A relaxation stops, often at its first step in the second functional, once it is predicted to gain under 4 meV more in the first or 8 meV in the second, and that gain is counted. One that runs out of steps may have up to 50 meV left. The size correction (after Kumagai and Oba) uses a static permittivity of 8 to 22 by axis.", "Spin–orbit coupling is left out, and could move a level in the 6p shell of Pb by half an eV or more, though hardly one in its 6s shell.", "Only the nearest neighbours are listed, so longer bonds may be left out. In such a compound of Bi and Cr, HSE06's gap may be too wide as well as too narrow, and the levels' depths err with it. The edges' error also passes into the formation energies of charged states, and of those with a shallow or localised carrier."], "caution": "Some of these results are doubtful; see the notes after them.", "values": {"host_band_gap_eV": 3.42, "stable_charges": [1, -1], "transition_levels": [{"charges": "+1/-1", "above_valence_band_eV": 1.31, "below_conduction_band_eV": 2.12}], "formation_energy_with_fermi_level_at_valence_band_top_eV": {"+1": -0.24, "0": 1.23, "-1": 2.37}, "formation_energy_with_fermi_level_in_mid_gap_eV": 0.66, "growth_for_these_energies": {"chemical_potentials_from_elements_at_0_K_eV": {"Pb": -3.84, "Bi": -4.17}, "in_equilibrium_with": ["solid Bi₂Cr₄O₁₅", "solid RbCr₃O₈ from the Materials Project", "solid RbBiCr₂O₈ from the Materials Project", "solid PbCrO₄ from the Materials Project"]}, "capture_of_a_carrier": {"charge_before": 0, "captures": "electron", "zero_phonon_line_eV": 2.28, "relaxation_energy_eV": 0.85, "mean_phonon_energy_meV": 65, "huang_rhys_factor": null, "classical_barrier_to_nonradiative_capture_eV": null, "emission_peak_if_radiative_eV": 1.44, "emission_width_at_300_K_eV": 0.6}}, "structure": {"cell": {"a": 8.88, "b": 17.04, "c": 8.3, "beta": 91.71}, "sites": [["Rb", "4e", -0.0029, 0.1234, 0.2639], ["Bi", "4e", 0.4913, 0.1245, 0.2911], ["Cr", "4e", 0.2341, 0.0518, 0.6315], ["Cr", "4e", 0.2695, 0.7033, 0.8377], ["Cr", "4e", 0.2846, 0.1845, 0.9159], ["Cr", "4e", 0.2984, 0.5589, 0.5871], ["O", "4e", 0.0566, 0.0476, 0.6387], ["O", "4e", 0.1267, 0.7066, 0.9466], ["O", "4e", 0.126, 0.2217, 0.8736], ["O", "4e", 0.1637, 0.5176, 0.4907], ["O", "4e", 0.2243, 0.6444, 0.6706], ["O", "4e", 0.2794, 0.1, 0.4705], ["O", "4e", 0.3035, 0.5369, 0.1335], ["O", "4e", 0.2933, 0.1607, 0.1086], ["O", "4e", 0.308, 0.7071, 0.2755], ["O", "4e", 0.3096, 0.1007, 0.7994], ["O", "4e", 0.3663, 0.5016, 0.7269], ["O", "4e", 0.4099, 0.6643, 0.9348], ["O", "4e", 0.4172, 0.2449, 0.8711], ["O", "4e", 0.4299, 0.5839, 0.4642]], "relaxed_in": "r²SCAN", "starting_structure": "a measured one from the Crystallography Open Database"}, "ground_state": {"method": "r²SCAN", "program": "our DFT code", "energy_above_hull_meV_per_atom": 1, "magnetic_order": "none"}, "notes_on_the_results": {"notes": ["Aligned by the mean electrostatic potential, HSE06's valence-band top lies 0.57 eV below r²SCAN's, and its conduction-band bottom 0.41 eV above r²SCAN's, whose gap is 2.44 eV with the supercell's settings. These values leave out spin–orbit coupling, which narrows the ground state's gap by 0.06 eV. Unless it is said below, a deep level stays put while those edges move, so its depth changes by that edge's shift.", "The formation energies and levels are from single points in our DFT code with r²SCAN, at the same k-point, on the structures that VASP relaxed: the perfect cell's and the defect's at charges of +1, 0 and −1, and also as the trapped hole distorts it. The elements' energies are our DFT code's too, as the chemical potentials are. The structures, the spins, the orbitals that decide which states count and the relaxation that follows a capture are VASP's. So are r²SCAN's own gap and band edges above, and the energy by which the perfect crystal traps a carrier, which therefore compares only roughly with the energies here.", "The level (+1/−1) takes more than one electron at once (negative U), and there the charge 0 lies 0.16 eV higher.", "At a charge of −1, it has 8 O at 2.49 to 2.58 Å, where Bi had 8 O at 2.35 to 2.51 Å. At a charge of +1, it has 8 O at 2.24 to 2.34 Å, where Bi had 8 O at 2.35 to 2.51 Å.", "By these energies the crystal can't form from O₂ at 1000 K and 1 bar (−1.10 eV for O), so the growth that needs the least of that gas is taken, whether or not it is the best.", "At a charge of 0 the defect can capture an electron from the conduction-band bottom, which frees 2.28 eV. The atoms then move, by 3.8 amu^½ Å in mass-weighted distance, and give 0.85 eV to phonons, so the emission peaks at 1.44 eV. Of that relaxation, 0.24 eV is the correction for the cell's size, mostly for the ions' polarisation beyond it. The motion and its forces are only those within the cell. By the forces that set off that motion, the phonons' mean energy is 65 meV. That makes the band 0.55 eV wide at half its height in the cold, and 0.60 eV at 300 K. The classical barrier to capture and the Huang–Rhys factor are too sensitive to the small forces that were left on the initial structure to be given. Any error in HSE06's gap passes into these energies. This capture is at the level (0/−1), 1.14 eV above the valence-band top and 2.28 eV below the conduction-band bottom. That isn't among the levels above, since the state at a charge of 0 misses being stable by 0.16 eV where it comes nearest. In that state, with one unpaired electron, it has 8 O at 2.36 to 2.46 Å, where Bi had 8 O at 2.35 to 2.51 Å. Stiff modes rule the phonons' mean energy, so a Huang–Rhys factor made from it would be a lower bound. The electron is taken from its band's edge, though by this method it first traps itself in this crystal, by 0.63 eV, which would lower the zero-phonon line by as much. In our tests in GaN, this method's emission peaks were 0.15 to 0.9 eV too low.", "With the Fermi level less than 0.24 eV above the valence-band top, or less than 1.05 eV below the conduction-band bottom, its energy is below zero, so it would form until it had pushed the Fermi level back.", "The remaining notes are on the crystal's structure and ground state.", "Without spin–orbit coupling, a wide gap in r²SCAN of an oxide of Bi is typically within about 10% of the measured edge of absorption."]}, "run_times": {"this_property": ["Our DFT code, r²SCAN single point (80 atoms, 8 k-points): 13 s on 16 vCPUs (AMD EPYC).", "Our DFT code, HSE06 single point with band energies (80 atoms, 4 k-points, bands at 3 k-points): 6.7 min on 32 vCPUs (AMD EPYC).", "Our DFT code, r²SCAN single point with band energies (80 atoms, 16 k-points, bands at 4 k-points): 65 s on 16 vCPUs (Intel Xeon).", "Our DFT code, r²SCAN DFPT Γ-point phonons, permittivity and Born charges with their ground state (80 atoms, 18 k-points, further k-points of its own for the field's response): 21 min on 16 vCPUs (AMD EPYC).", "pydefect, finite-size charge corrections, 18 runs: 2 to 6 s each on 4 vCPUs (AMD EPYC), summing to 53 s.", "Our DFT code, r²SCAN single point, 5 runs (160 atoms, 1 k-point): from 1.7 min to 3.1 min (charged cell) on 4 vCPUs (Intel Xeon), summing to 13 min.", "Our DFT code, r²SCAN single point with band energies (80 atoms, 16 k-points, bands at 12 k-points): 4.0 min on 4 vCPUs (Intel Xeon).", "Its runs, timed or not, include those on the perfect crystal, and any on an element, but not those behind its hull of competing phases."]}}